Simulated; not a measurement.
{"formula": "Mg2AgIn", "space_group": "P4/mmm", "property": "optical response and colour of a metal", "method": {"name": "r²SCAN", "program": "dft", "known_error": "In our tests on 21 metals, its reflectance near 633 nm missed the measured one by 4 percentage points in the median, but by 19 to 28 in copper, TiN and AuAl₂, and in an earlier test by 38 in VN."}, "notes": ["The spectrum is that of independent particles, without local fields or spin–orbit coupling. The free electrons' damping isn't calculated, but taken as 0.1 eV. The transitions between bands are smeared by 0.1 eV, and their lifetimes, which would smooth peaks and dips, are left out.", "A reflectance is a flat surface's at normal incidence, and the colour is that of its mirror reflection in daylight. They and ε are means over polarisations. The film is free-standing and has that mean ε, and the sunlight is AM1.5G. The sphere is far smaller than the wavelength, and a value for a range is a mean over photon energy.", "r²SCAN puts the filled d bands of Ag too high, so any transitions from them begin too low, in a true metal by some tenths of an eV.", "The lowest plasmon is taken as the first energy at which ε₁ rises through zero with an ε₂ under 2, or under 5 if that zero is sharp. The strongest peak of energy loss can lie far higher. Over 8 eV ε₁ often grazes zero, so the plasmon can be many eV wide, and another zero could have counted. Its energy hasn't been tested against measurement."], "caution": "The crystal's structure or ground state is in some doubt; see the notes after the results.", "structure": {"cell": {"a": 4.522, "c": 3.954}, "sites": [["Mg", "2e", 0, 0.5, 0.5], ["Ag", "1a", 0, 0, 0], ["In", "1c", 0.5, 0.5, 0]], "relaxed_in": "r²SCAN", "starting_structure": "a calculated one from the Alexandria database"}, "values": {"unscreened_plasma_energy_of_free_electrons_eV": 8.0, "least_unscreened_plasma_energy_over_polarisations_eV": 7.59, "polarisation_of_plasmon_and_onset": "along c", "lowest_plasmon_eV": 10.78, "interband_onset_eV": null, "reflectance_percent": {"450 nm": 80, "550 nm": 80, "633 nm": 80, "650 nm": 80}, "permittivity_at_633_nm": {"ε1": -25, "ε2": 20}, "interband_ε2": {"0.5 eV": 89, "0.75 eV": 55, "1 eV": 35, "1.25 eV": 25, "1.5 eV": 22, "2 eV": 19, "3 eV": 6.4, "5 eV": 1.7}, "plasmonic_quality_−ε1/ε2_at_633_nm": 1.2, "colour_CIELAB": {"L*": 92, "a*": -1, "b*": 0, "C*": 1}, "sunlight_absorbed_by_an_opaque_piece_percent": 18, "daylight_through_a_10_nm_film_percent": 18, "width_of_hyperbolic_range_eV": 0.0, "absorption_of_a_small_sphere_in_water_um2_per_um3": {"400 to 700 nm": 8.7, "700 to 1350 nm": 2.3}, "mean_interband_ε2_from_800_to_2500_nm": 43}, "ground_state": {"method": "r²SCAN", "program": "dft", "energy_above_hull_meV_per_atom": 34, "magnetic_order": "none"}, "notes_on_the_results": {"notes": ["The free electrons' plasma energy is 8.00 eV (7.6 across c and 8.8 along c). The plasmon is given for light polarised along c, where the crystal conducts best. With the transitions between bands, the lowest plasmon lies at 10.78 eV, where that polarisation's ε₁ rises through zero and ε₂, with the free electrons' part, is 0.76.", "Up to 8 eV, the mean ε₂ of the transitions between bands has a local peak of 92 at 0.5 eV. For light polarised along c, the ε₂ of the transitions between bands is already over 1 at 0.3 eV, the lowest energy that is looked at, so no onset is given. A clear window, in which it stays under 1 just above the plasmon, is looked for only where the plasmon lies under 5 eV.", "At 633 nm, depending on the polarisation, it reflects 78% across c and 84% along c, a contrast of 6 points.", "The absorption of a small sphere of it in water has no strong, clear peak between 0.5 and 5 eV, but rises to 296 μm² per μm³ by 5 eV. The sphere's plasmon needs ε₁ near −3.5 and a small ε₂.", "The remaining notes are on the crystal's structure and ground state.", "The crystal's relaxation began in space group Cmmm with 4 atoms in the primitive cell, and ended within 0.03 Å of the higher symmetry of space group P4/mmm.", "Another structure of this formula, one from Alexandria in space group P4/mmm too but with its atoms arranged differently, lies 17 meV per atom below the crystal."]}, "run_times": {"this_property": ["r²SCAN single point with independent-particle optics (4 atoms, 686 k-points, 52 bands, k·p interpolation between the k-points): 39 s on 4 vCPUs (Intel Xeon)."]}}